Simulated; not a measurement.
{"formula": "Be(OH)2", "space_group": "P2_12_12_1", "property": "lattice thermal conductivity", "of": {"temperature_K": 600}, "method": {"name": "the phonons' Boltzmann equation with three-phonon, four-phonon and isotope scattering, and wave-like tunnelling between branches, on forces from r²SCAN", "program": "The DFT code, phono3py 4.13 and FourPhonon 1.3, with our own scripts for the force constants", "known_error": "In our tests near 300 K, some in PBEsol, crystals that were too anharmonic for this method or had imaginary modes came out at 0.3 to 4 times the measured value."}, "notes": ["An element's sites are numbered in the order in which the structure lists them.", "Wavevectors q are in the reciprocal axes of the conventional cell.", "The remaining notes are on the crystal's structure and ground state.", "The gap in r²SCAN is typically 20 to 30% too narrow, by our tests."], "caution": "Some of these results are doubtful; see the notes after them.", "values": {"conductivity_W_per_m_K": null}, "structure": {"cell": {"a": 4.506, "b": 4.632, "c": 6.964}, "sites": [["Be", "4a", 0.0373, 0.1992, 0.1265], ["O", "4a", 0.1573, 0.9059, 0.2274], ["O", "4a", 0.1811, 0.6099, 0.5513], ["H", "4a", 0.1443, 0.0781, 0.7822], ["H", "4a", 0.2277, 0.4067, 0.5701]], "relaxed_in": "r²SCAN", "starting_structure": "a measured one from the Crystallography Open Database"}, "ground_state": {"method": "r²SCAN", "program": "dft", "energy_above_hull_meV_per_atom": 0, "magnetic_order": "none"}, "notes_on_the_results": {"notes": ["The conductivity isn't settled, since the calculation gives its phonons a mean width of 11.6% of their frequencies, which is too wide for the method, whose limit is 8%. That width may be the method's error, since the crystal has stiff bonds, with phonons up to 3614 cm⁻¹, and where such bonds swing, as in a molecular ion, this method can overstate four-phonon scattering. Without four-phonon scattering, whose calculated rates are unsure once they are so high, the mean width would be 2.7%. The fitted force constants give no imaginary phonon.", "The solution itself came to 5.30 W/(m K), as a mean over directions. That and the figures below may be far off, and count as no values. In our tests, crystals that were too anharmonic mostly came out at 0.4 to 0.9 times their measured conductivities, but CuI at 4 times. The force constants were fitted to the forces in 70 randomly displaced supercells, with Born charges found by perturbation theory with r²SCAN.", "By direction, the solution came to 5.36 W/(m K) along a, 5.83 along b and 4.73 along c.", "The heat capacity is 4.00 MJ/(m³ K). In displacements as large as classical thermal motion's, the cubic forces are 24% of the harmonic ones. The strongest bonds set that figure, which says little of a loosely held atom. Over all the modes, most of which carry little heat, the phonons' widths are on average 11.6% of their frequencies, and would be 2.7% without four-phonon scattering. Four-phonon collisions make 23% of the scattering of those that carry the heat.", "Half of the heat is carried by phonons below 108 cm⁻¹, and nine tenths below 305, in a spectrum that reaches 3614 and whose widest gap runs from 1209 to 3485. Half is carried by free paths of over 10 nm, in modes that hold 1.1% of the heat capacity. Half is carried by phonons that are faster than 4.0 km/s, and half by those that live longer than 2.2 ps. These medians follow whichever modes still carry the heat, so more scattering can raise them.", "By frequency, in steps of 50 cm⁻¹ from zero, the shares of the heat are 11, 37, 23, 14, 3, 2, 3 and 3%, with 4% above 400. By branch, counted from the lowest at each wavevector, the first 6 carry 28, 26, 20, 7, 4 and 2%, and the other 54 together 14%.", "These are the 8 modes with the largest shares of the heat on this mesh of 315 wavevectors, each with its number of equivalent wavevectors, its frequency, speed and lifetime, and their joint share: branch 1 at q = (1/9, 0, 1/5), ×4, 48 cm⁻¹, 3.6 km/s, 17 ps, 3.0%; branch 3 at q = (0, 1/7, 0), ×2, 80 cm⁻¹, 7.4 km/s, 5.2 ps, 2.6%; branch 1 at q = (1/9, 1/7, 1/5), ×8, 60 cm⁻¹, 4.0 km/s, 6.3 ps, 2.6%; branch 3 at q = (0, 0, 1/5), ×2, 68 cm⁻¹, 6.8 km/s, 6.7 ps, 2.5%; branch 2 at q = (1/9, 1/7, 1/5), ×8, 84 cm⁻¹, 5.0 km/s, 3.8 ps, 2.4%; branch 2 at q = (1/9, 1/7, 0), ×4, 68 cm⁻¹, 4.9 km/s, 6.8 ps, 2.3%; branch 3 at q = (1/9, 0, 0), ×2, 60 cm⁻¹, 7.1 km/s, 6.2 ps, 2.1%; branch 2 at q = (1/9, 0, 0), ×2, 46 cm⁻¹, 5.6 km/s, 9.8 ps, 2.0%. The modes nearest Γ also stand for the longer waves that the mesh misses, so their shares, and those of the lowest frequencies, depend on the mesh. The four-phonon rates are sampled at random, so the lifetime and share of a mode that is scattered mostly that way can be far off.", "It would be 27% higher without four-phonon scattering, the same with one isotope of each element, and 1% lower by relaxation times, which treat every collision as resisting the flow. Tunnelling between modes gives 22% of it, or 1.2 W/(m K), which is left out of the shares of the heat above. Our own correction for the longest sound waves, which phono3py's mesh samples poorly, gives 12% of the conductivity. In grains of 100 nm, whose walls scatter every phonon, it is 4.67 W/(m K), or 88% as much. That includes 1.2 W/(m K) of tunnelling, which was calculated again with the walls' scattering added to the modes' widths. Of the heat in those grains, tunnelling aside, half is carried below 117 cm⁻¹ and nine tenths below 331, and the lowest three branches carry 69%. With tunnelling, the conductivity within such a grain is 4.74 W/(m K) along a, 5.19 along b and 4.09 along c. Tunnelling isn't calculated again for the mean values without four-phonon scattering and with one isotope of each element, but is held at 1.2 W/(m K).", "By the fitted force constants, the lowest optical mode at Γ is 113 cm⁻¹, with 86% of its kinetic energy on O (46% on O2 and 40% on O1); and the lowest mode of the waves that double the cell, at q = (0, 0, 1/2), is 96 cm⁻¹, with 79% of its kinetic energy on O (40% on O2 and 39% on O1) and 16% on Be. A mode can be low because its atoms are heavy, so these shares needn't show which atom is held most loosely.", "At 600 K its phonons are strongly damped. Heat then also shifts their frequencies, which is left out, and can change the value by a third or more. The widths and the four-phonon share may be too high, and the conductivity too low, since the crystal has stiff bonds, with phonons up to 3614 cm⁻¹, and where such bonds swing, as in a molecular ion, this method can overstate four-phonon scattering. Hydrogen's zero-point motion is large, and its effect on the force constants is left out. In our test, r²SCAN gave LiH 1.5 times its measured conductivity, and NaH 3 times a pressed pellet's.", "A separate calculation of its harmonic spectrum, by frozen waves, found no imaginary mode at its own wavevectors."]}, "run_times": {"this_property": ["Drawing of randomly displaced supercells: 2 s on 4 vCPUs (AMD EPYC).", "r²SCAN single point, 16 runs: from 8 s to 12 s (both of those: 60 atoms, 2×2×2 k-mesh) on 4 vCPUs (AMD EPYC), summing to 2.5 min.", "r²SCAN single point, 58 runs: from 5 s (80 atoms, 6 k-points) to 10 s (80 atoms, 2×2×2 k-mesh) on 16 vCPUs (AMD EPYC), summing to 6.7 min.", "r²SCAN DFPT permittivity and Born charges with their ground state (20 atoms, 72 k-points, further k-points of its own for the field's response): 9 s on 16 vCPUs (AMD EPYC).", "phono3py and FourPhonon, phonon Boltzmann transport with three-phonon scattering and randomly sampled four-phonon processes, after a fit of force constants to given forces (20 atoms, 315 three-phonon q-points): 6.7 min on 16 vCPUs (AMD EPYC).", "Together these used 3.8 vCPU-hours."]}}